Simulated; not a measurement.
{"formula": "BiSb3Te6", "space_group": "Cm", "property": "lattice thermal conductivity", "of": {"temperature_K": 600}, "method": {"name": "the phonons' Boltzmann equation with three-phonon, four-phonon and isotope scattering, and wave-like tunnelling between branches, on forces from r²SCAN+rVV10", "program": "The DFT code, phono3py 4.13 and FourPhonon 1.3, with our own scripts for the force constants", "known_error": "Our test against measurement left out runs that failed such a check."}, "notes": ["Bi and Sb are ordered here on sites with like surroundings, over which a real sample may mix them at random. The conductivity is the ordered model's. Scattering by disorder is left out, so the disordered alloy's may be several times lower, above all where it mixes unlike masses.", "An element's sites are numbered in the order in which the structure lists them.", "Wavevectors q are in the reciprocal axes of the conventional cell.", "The vibrations are calculated without spin–orbit coupling, which can shift them with such heavy atoms.", "The remaining notes are on the crystal's structure and ground state.", "The ground state's two gaps alone don't show whether spin–orbit coupling has inverted the bands.", "Without spin–orbit coupling, the gap in r²SCAN+rVV10 of a compound of Pb, Bi or Po can be far wider than the real one, as it is in PbTe and Bi₂Te₃.", "With spin–orbit coupling a gap in r²SCAN+rVV10 is usually too narrow, unless the bands are inverted, so it needn't be nearer the real one than the gap without."], "caution": "Some of these results are doubtful; see the notes after them.", "values": {"conductivity_W_per_m_K": null}, "structure": {"cell": {"a": 20.88, "b": 4.313, "c": 7.473, "beta": 96.87}, "sites": [["Bi", "2a", 0, 0, 0], ["Sb", "2a", 0.1931, 0, 0.3981], ["Sb", "2a", 0.4961, 0, 0.5022], ["Sb", "2a", 0.6881, 0, 0.8981], ["Te", "2a", 0.095, 0, 0.6962], ["Te", "2a", 0.2715, 0, 0.0896], ["Te", "2a", 0.4147, 0, 0.7988], ["Te", "2a", 0.5965, 0, 0.2028], ["Te", "2a", 0.7718, 0, 0.5937], ["Te", "2a", 0.9153, 0, 0.3132]], "relaxed_in": "r²SCAN+rVV10", "starting_structure": "a calculated one from the Alexandria database"}, "ground_state": {"method": "r²SCAN+rVV10", "program": "dft", "energy_above_hull_meV_per_atom": 0, "magnetic_order": "none"}, "notes_on_the_results": {"notes": ["The conductivity isn't settled, since much of the heat would pass by tunnelling between modes, which this method overestimates in a crystal of weakly bound layers, chains or molecules.", "The solution itself came to 0.71 W/(m K), as a mean over directions. That and the figures below may be far off, and count as no values. The force constants were fitted to the forces in 142 randomly displaced supercells, with Born charges found by perturbation theory with r²SCAN.", "By direction, the solution came to 0.34 W/(m K) along a, 0.91 along b and 0.89 along c, and its principal values are 0.33, 0.89 and 0.91. The lowest lies 1° from the normal to b and c. The lowest isn't settled, since much of it is tunnelling between modes, which this method overestimates across weakly bound layers or chains.", "The heat capacity is 1.23 MJ/(m³ K). In displacements as large as classical thermal motion's, the cubic forces are 30% of the harmonic ones. The strongest bonds set that figure, which says little of a loosely held atom. Over all the modes, most of which carry little heat, the phonons' widths are on average 7.7% of their frequencies. Four-phonon collisions make 12% of the scattering of those that carry the heat.", "Half of the heat is carried by phonons below 24 cm⁻¹, and nine tenths below 79, in a spectrum that reaches 167. Half is carried by free paths of over 12 nm, in modes that hold 1.0% of the heat capacity. Half is carried by phonons that are faster than 1.4 km/s, and half by those that live longer than 8.3 ps. These medians follow whichever modes still carry the heat, so more scattering can raise them.", "By frequency, in steps of 20 cm⁻¹ from zero, the shares of the heat are 40, 37, 8, 5, 3 and 3%, with 4% above 120. By branch, counted from the lowest at each wavevector, the first 6 carry 31, 23, 23, 2, 2 and 2%, and the other 24 together 18%.", "These are the 8 modes with the largest shares of the heat on this mesh of 918 wavevectors, each with its number of equivalent wavevectors, its frequency, speed and lifetime, and their joint share: branch 3 at q = (0, 0, 1/9), ×2, 16 cm⁻¹, 3.1 km/s, 30 ps, 3.0%; branch 3 at q = (1/3, 0, 0), ×2, 12 cm⁻¹, 1.9 km/s, 49 ps, 2.0%; branch 3 at q = (0, 1/17, 1/9), ×4, 21 cm⁻¹, 2.9 km/s, 14 ps, 1.9%; branch 1 at q = (0, 1/17, 1/9), ×4, 10 cm⁻¹, 1.6 km/s, 44 ps, 1.8%; branch 3 at q = (1/3, 1/17, 0), ×4, 19 cm⁻¹, 2.5 km/s, 16 ps, 1.7%; branch 3 at q = (0, 1/17, 0), ×2, 14 cm⁻¹, 2.9 km/s, 22 ps, 1.6%; branch 1 at q = (0, 1/17, 0), ×2, 6 cm⁻¹, 1.3 km/s, 100 ps, 1.5%; branch 2 at q = (1/3, 0, −1/9), ×2, 9 cm⁻¹, 1.3 km/s, 81 ps, 1.3%. The modes nearest Γ also stand for the longer waves that the mesh misses, so their shares, and those of the lowest frequencies, depend on the mesh.", "It would be 11% higher without four-phonon scattering, the same with one isotope of each element, and 1% lower by relaxation times, which treat every collision as resisting the flow. Tunnelling between modes gives 29% of it, or 0.21 W/(m K), which is left out of the shares of the heat above. Our own correction for the longest sound waves, which phono3py's mesh samples poorly, gives 9% of the conductivity. In grains of 100 nm, whose walls scatter every phonon, it is 0.61 W/(m K), or 86% as much. Of the heat in those grains, tunnelling aside, half is carried below 28 cm⁻¹ and nine tenths below 91, and the lowest three branches carry 71%. Tunnelling isn't calculated again for the mean values without four-phonon scattering, with one isotope of each element and in grains, but is held at 0.21 W/(m K).", "By the fitted force constants, the lowest optical mode at Γ is 33 cm⁻¹, moving the atoms mostly along a, with 49% of its kinetic energy on Sb (21% on Sb2 and 15% on Sb3), 26% on Te and 24% on Bi; and the lowest mode of the waves that double the cell, at the zone-boundary point q = (1, 0, 0), is 16 cm⁻¹, moving the atoms mostly along c, with 46% of its kinetic energy on Te, 34% on Sb (12% on Sb2 and 11% on Sb3) and 21% on Bi. Under 40 cm⁻¹ the fit can be off by tens of cm⁻¹, and can hide a weak instability.", "At 600 K its phonons are strongly damped. Heat then also shifts their frequencies, which is left out, and can change the value by a third or more.", "A separate calculation of its harmonic spectrum, by frozen waves, found no imaginary mode at its own wavevectors."]}, "run_times": {"this_property": ["Drawing of randomly displaced supercells: 1 s on 4 vCPUs (Intel Xeon).", "r²SCAN+rVV10 single point, 146 runs: from 20 s (30 atoms, 18 k-points) to 97 s (50 atoms, 40 k-points) on 16 vCPUs (AMD EPYC), summing to 97 min.", "r²SCAN DFPT permittivity and Born charges with their ground state (10 atoms, 135 k-points, 675-point k-mesh for the density and further k-points of its own for the field's response): 6.2 min on 16 vCPUs (AMD EPYC).", "phono3py and FourPhonon, phonon Boltzmann transport with three-phonon scattering and randomly sampled four-phonon processes, after a fit of force constants to given forces (10 atoms, 918 three-phonon q-points): 7.3 min on 16 vCPUs (Intel Xeon).", "Together these used 29 vCPU-hours."]}}